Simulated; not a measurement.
{"formula": "MnPt6Ag", "space_group": "P4/mmm", "property": "relaxed structure and formation energy", "method": {"name": "r²SCAN", "program": "our DFT code", "known_error": "On magnetic metals in our tests, it missed measured formation enthalpies by 0.08 eV per atom and volumes by 2% on average. Its competing phases and elements may have used any of our builds. Put on one zero, their energies agreed within 0.13 meV per atom in nine of ten, but about one magnetic run in fifty ended in another state."}, "notes": ["A learned potential took the relaxation's first steps, and DFT finished it. No distortion of lower symmetry was looked for, except any that an order of spins or orbitals brings, so the crystal may be unstable against one.", "The values with spin–orbit coupling rest on a further run, with no atom moved and the spins started along c. All the others leave it out. In our tests on six compounds, our DFT code and VASP differed by 0.01 eV per atom on average in the coupling's effect on the formation energy.", "The hull is built from a list of measured and predicted phases of these elements, in the same method. Most of those were relaxed by a learned potential and then loosely by DFT, which in a few left the potential's cell as it was.", "In our tests the cohesive energies of 22 transition metals missed by 0.4 eV per atom on average, and a compound carries its elements' errors in proportion.", "The states at the Fermi level are averaged over about 0.1 eV.", "A label such as Pt1 counts that element's sites, in the structure's order.", "The formation energy is relative to antiferromagnetic δ-Mn (lower in r²SCAN than its usual form), fcc Pt and fcc Ag.", "Our list of phases has no other structure of this formula, so none was compared.", "r²SCAN can give a metal moments that are too large, or that the real one lacks, and can choose the wrong order."], "values": {"formation_energy_eV_per_atom": -0.261, "energy_above_hull_meV_per_atom": 27, "cohesive_energy_eV_per_atom": 5.28, "band_gap_eV": 0.0, "states_at_fermi_level_per_eV_per_atom": 0.81, "unenhanced_sommerfeld_coefficient_mJ_per_K2_per_mol_of_atoms": 1.91, "density_g_per_cm3": 18.1, "volume_Å3_per_atom": 15.29, "magnetic_order": "antiferromagnetic", "kind_of_order_is_decided_in_this_method": true, "net_moment_μB_per_formula_unit": 0.0, "formation_energy_with_spin_orbit_eV_per_atom": -0.238, "band_gap_with_spin_orbit_eV": 0.0, "states_at_fermi_level_with_spin_orbit_per_eV_per_atom": 0.87, "dimensions_of_bonding": 3, "is_polar": false, "nearest_neighbours_Å": {"Mn–Pt": 2.75, "Pt–Pt": 2.75, "Pt–Ag": 2.78}, "neighbours": {"Mn": "12 Pt (8 at 2.75 and 4 at 2.78 Å) [cuboctahedron]", "Pt1": "8 Pt at 2.75 Å and 4 Mn at 2.78 Å [cuboctahedron]", "Pt2": "4 Ag at 2.78 Å and 8 Pt at 2.83 Å [cuboctahedron]", "Pt3": "2 Mn at 2.75 Å, 8 Pt (2 at 2.75, 4 at 2.78 and 2 at 2.83 Å) and 2 Ag at 2.83 Å [cuboctahedron]", "Ag": "12 Pt (4 at 2.78 and 8 at 2.83 Å) [cuboctahedron]"}, "shortest_distances_of_other_pairs_Å": {"Mn–Mn": 3.94, "Ag–Ag": 3.94, "Mn–Ag": 3.95}, "lowest_mixture_of_other_formulas": [{"formula": "MnPt5", "space_group": "Cmmm", "share_of_atoms": 0.75, "formation_energy_eV_per_atom": -0.357, "structure_is_from": "Alexandria"}, {"formula": "PtAg", "space_group": "R-3m", "share_of_atoms": 0.25, "formation_energy_eV_per_atom": -0.082, "structure_is_from": "the Materials Project"}], "energy_above_that_mixture_meV_per_atom": 27}, "structure": {"cell": {"a": 3.937, "c": 7.891}, "sites": [["Mn", "1a", 0, 0, 0], ["Pt", "1c", 0.5, 0.5, 0], ["Pt", "1d", 0.5, 0.5, 0.5], ["Pt", "4i", 0, 0.5, 0.2431], ["Ag", "1b", 0, 0, 0.5]], "relaxed_in": "r²SCAN", "before_relaxation": {"source": "a calculated one from the Alexandria database", "space_group": "P4/mmm", "cell": {"a": 3.967, "c": 7.923}, "sites": [["Mn", "1a", 0, 0, 0], ["Pt", "1c", 0.5, 0.5, 0], ["Pt", "1d", 0.5, 0.5, 0.5], ["Pt", "4i", 0, 0.5, 0.2416], ["Ag", "1b", 0, 0, 0.5]]}}, "run_times": {"relaxation_and_ground_state": ["The learned potential PET-OMat, first guess at the structure, which DFT may not use (8 atoms): 8 s on 4 vCPUs (AMD EPYC).", "Our DFT code, r²SCAN single point, 8 runs (spin-polarised): from 11 s (8 atoms, 64 k-points) to 32 s (16 atoms, 196 k-points, light settings) on 4 vCPUs (AMD EPYC), summing to 2.9 min.", "Our DFT code, r²SCAN single point, 4 runs (16 atoms, spin-polarised): from 10 s (200 k-points, light settings) to 24 s (392 k-points) on 16 vCPUs (AMD EPYC), summing to 64 s.", "Our DFT code, r²SCAN relaxation, 3 runs (spin-polarised, 4 steps): from 9 s (8 atoms, 294 k-points) to 38 s (16 atoms, 392 k-points) on 16 vCPUs (AMD EPYC), summing to 61 s.", "Our DFT code, r²SCAN single point (16 atoms, 392 k-points, spin-polarised): 2.1 min on 16 vCPUs (AMD EPYC).", "Our DFT code, r²SCAN relaxation (16 atoms, 392 k-points, spin-polarised, 5 steps): 7.3 min on 16 vCPUs (AMD EPYC).", "Our DFT code, r²SCAN single point with band energies (16 atoms, 392 k-points, bands at 111 k-points, spin-polarised): 28 s on 16 vCPUs (AMD EPYC).", "Our DFT code, r²SCAN single point with density of states (16 atoms, 98 k-points, 784-point k-mesh for the density of states, spin-polarised): 19 s on 16 vCPUs (AMD EPYC).", "Our DFT code, r²SCAN+SOC single point with density of states (16 atoms, 98 k-points, 784-point k-mesh for the density of states): 77 s on 16 vCPUs (AMD EPYC).", "Together these used 3.8 vCPU-hours."]}}